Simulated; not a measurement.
{"formula": "SrCaNp2O8", "space_group": "P2/c", "property": "effective masses", "method": {"name": "r²SCAN without spin–orbit coupling or phonons, as the bare bands' conductivity masses, averaged over each edge's carriers at 300 K", "program": "The DFT code and BoltzTraP2 26.3.1"}, "notes": ["A carrier's mass is the harmonic mean over directions.", "The distance to the next band is the least at one k-point, among the states within 0.1 eV of the edge.", "The moments are held in their order, which a real crystal may have lost at 300 K. Another order, even of nearly the same energy, can halve or double a heavy mass.", "Values are capped at 50 mₑ. A heavier mass is only rough, and the interpolation's noise can make it far too light.", "In reality an actinide's 5f bands are much changed by spin–orbit coupling and by correlation, which are left out, so the figures for any edge that is made of them are only a rough guide.", "Coordinates of k are in the reciprocal axes of the conventional cell.", "The remaining notes are on the crystal's structure and ground state.", "A partly filled 5f shell has several states in r²SCAN, and a calculation can end in one that is up to 0.1 eV per atom above the lowest, with another gap and another ranking of the magnetic orders. An order of the 5f electrons can distort a crystal far more here than it really does: in our tests it strained a cubic one by 3.5%.", "The ground state's moments on neptunium are the spins alone, without the orbital moments that spin–orbit coupling brings. The real moments on neptunium, and their order, may be quite different, or they may vanish.", "r²SCAN puts the filled 5f levels of neptunium too high and the empty ones too low, so the real gap may be much wider than r²SCAN's, as it was by 1.5 to 2 eV in our tests of three dioxides.", "With spin–orbit coupling a gap in r²SCAN is usually too narrow, so it needn't be nearer the real one than the gap without.", "r²SCAN can choose the wrong magnetic order, or give one to a crystal that really has none."], "caution": "Some of these results are doubtful; see the notes after them.", "structure": {"cell": {"a": 12.199, "b": 3.829, "c": 7.031, "beta": 102.33}, "sites": [["Sr", "2e", 0, 0.2219, 0.25], ["Ca", "2f", 0.5, 0.7257, 0.25], ["Np", "4g", 0.2576, 0.2506, 0.0048], ["O", "4g", 0.0939, 0.2824, 0.9588], ["O", "4g", 0.2161, 0.1853, 0.3306], ["O", "4g", 0.3002, 0.3124, 0.6805], ["O", "4g", 0.4205, 0.2229, 0.0516]], "relaxed_in": "r²SCAN", "starting_structure": "a calculated one, made by putting other elements into a structure from the Materials Project or the Crystallography Open Database and relaxing it with the learned potential PET-OMat"}, "values": {"electron_mass_mₑ": 9.6, "electron_masses_by_direction_mₑ": {"along c": 4.6, "along b": 10, "normal to the bc plane": "over 50"}, "electron_density_of_states_mass_mₑ": 15, "effective_density_of_conduction_states_at_300_K_per_cm3": 1.4e+21, "conduction_bottom_at": "near k = (0.14, 0.41, 0)", "distance_to_the_next_conduction_band_of_its_spin_eV": 0.0, "hole_mass_mₑ": 12, "hole_masses_by_direction_mₑ": {"along b": 7.1, "along c": 9.2, "normal to the bc plane": "over 50"}, "hole_density_of_states_mass_mₑ": 14, "effective_density_of_valence_states_at_300_K_per_cm3": 1.3e+21, "valence_top_at": "near k = (0.44, 0.33, 0)", "distance_to_the_next_valence_band_of_its_spin_eV": 0.0}, "ground_state": {"method": "r²SCAN", "program": "dft", "energy_above_hull_meV_per_atom": 42, "magnetic_order": "antiferromagnetic", "kind_of_order_is_decided_in_this_method": false}, "notes_on_the_results": {"notes": ["The conduction band comes within 0.02 eV of its bottom at a point near k = (0.44, 0.33, 0) too.", "Electrons, whose edge lies at a point near k = (0.14, 0.41, 0): 4.59 mₑ along c, 10.4 along b and over 11000 normal to the bc plane, with a harmonic mean of 9.55. Their band comes within 0.02 eV of that edge at a point near k = (0.44, 0.33, 0), where the gap counts as direct. Their density-of-states mass, with all bands and valleys, is 14.5 mₑ. At the edge's own wavevector, the next band of its spin lies 0.10 eV higher. Among the states within 0.1 eV of the edge, that vertical distance falls to zero.", "Holes, whose edge lies at a point near k = (0.44, 0.33, 0): 7.10 mₑ along b, 9.24 along c and 15000 normal to the bc plane, with a harmonic mean of 12.0. Their density-of-states mass, with all bands and valleys, is 14.1 mₑ. At the edge's own wavevector, the next band of its spin lies 0.12 eV lower. Among the states within 0.1 eV of the edge, that vertical distance falls to zero.", "HSE06 puts the conduction bottom at zone-boundary point k = (0, 0.5, 0), so the electrons' masses may differ from these.", "The gap of these bands, 1.17 eV, is well under HSE06's, 3.03, so their edges may be other states than the real ones, or have other shapes.", "The remaining notes are on the crystal's structure and ground state.", "The crystal's relaxation began in space group R-3m with 12 atoms in the primitive cell, and didn't keep that symmetry.", "The magnetic order is undecided, since the lowest states are too close to rank with confidence."], "on_the_method": {"known_error": "We have no test on magnets or on bands as narrow as its electrons' and holes', whose masses depend strongly on the functional, and whose real carriers often hop as small polarons."}}, "run_times": {"this_property": ["r²SCAN single point with band energies, 6 runs (24 atoms, 120 k-points, spin-polarised): from 97 s (bands at 2 k-points) to 3.8 min (bands at 320 k-points) on 16 vCPUs (AMD EPYC), summing to 17 min.", "BoltzTraP2, band interpolation and Boltzmann transport (24 atoms, 16 bands, 483 irreducible k-points): 8 s on 4 vCPUs (Intel Xeon).", "Together these used 4.5 vCPU-hours."]}}